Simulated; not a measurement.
{"formula": "Na2UF6", "space_group": "Immm", "property": "magnetic ground state among collinear orders", "method": {"name": "r²SCAN+U (U = 1 eV on uranium)", "program": "dft", "known_error": "On oxides and halides of Ce and uranium we have tested it on only two measured magnets, which are too few to give its error."}, "notes": ["The moments are spins alone, and a site's is that within a sphere whose radius is about 0.4 of its atom's shortest bond.", "The values with spin–orbit coupling rest on a further run, with no atom moved and the spins started along c. All the others leave it out. A small change in an actinide's spin doesn't show that the coupling matters little.", "A real form can lie above another if it is made at high pressure or temperature. DFT can also misrank two forms, as r²SCAN puts rutile above anatase, and hcp Co above bcc.", "The moments on uranium are the spins alone, without the orbital moment, which opposes the spin and is usually as large or larger. The real moments on uranium, and their order, may be quite different, or they may vanish.", "In our tests on UO₂, CeO₂ and CeF₃, the gap in r²SCAN+U was about 1 to 3 eV too narrow (against the measured gaps in Chen and Kaltsoyannis, J. Phys. Chem. C 126, 11426, 2022; Lukens et al., Chemical Science, 2023; and Itoh et al., Journal of Luminescence, 2009).", "With spin–orbit coupling a gap in r²SCAN+U is usually too narrow, so it needn't be nearer the real one than the gap without."], "caution": "Some of these results are doubtful; see the notes after them.", "values": {"magnetic_order": "antiferromagnetic", "kind_of_order_is_decided_in_this_method": true, "net_moment_μB_per_formula_unit": 0.0, "site_moments_μB": {"U": [1.67, -1.67]}, "with_spin_orbit": {"sizes_of_spin_moments_μB": {"U": 1.59}}, "without_it_on_the_same_k_points": {"sizes_of_spin_moments_μB": {"U": 1.67}}, "list_of_orders": [{"order": "the ground state's order (spins opposed in all of the U–U pairs at 4.04 Å, all at 5.51 Å and half at 6.56 Å)", "energy_meV_per_magnetic_atom": -1.0}, {"order": "spins opposed in all of the U–U pairs at 4.04 Å, none at 5.51 Å and half at 6.56 Å", "energy_meV_per_magnetic_atom": -0.9}, {"order": "spins opposed in none of the U–U pairs at 4.04 Å, none at 5.51 Å and all at 6.56 Å", "energy_meV_per_magnetic_atom": 0.0}, {"order": "spins opposed in none of the U–U pairs at 4.04 Å, all at 5.51 Å and half at 6.56 Å", "energy_meV_per_magnetic_atom": 0.0}, {"order": "parallel spins", "energy_meV_per_magnetic_atom": 0}]}, "structure": {"cell": {"a": 4.044, "b": 5.514, "c": 11.193}, "sites": [["Na", "4i", 0, 0, 0.3302], ["U", "2a", 0, 0, 0], ["F", "4h", 0, 0.2709, 0.5], ["F", "8l", 0, 0.2468, 0.1552]], "relaxed_in": "r²SCAN+U (U = 1 eV on uranium)", "starting_structure": "a calculated one from the Materials Project"}, "ground_state": {"method": "r²SCAN+U", "program": "dft", "energy_above_hull_meV_per_atom": 12}, "notes_on_the_results": {"notes": ["By their coarse meshes of k-points, the list's energies can be several meV off.", "The crystal lies 12 meV per atom above another structure of this formula, a measured one (COD 1001038) in space group P3.", "Spins are opposed in all of the U–U pairs at 4.04 Å and in all at 5.51 Å. The spins form alternating (110) layers, 3.3 Å apart.", "This is the lowest state found from six collinear starts. The list's distances and energies, per U, are from rougher runs with fewer k-points, on the structure relaxed from parallel spins. With the full k-points, and relaxed only where that promised a gain, this state lies 1.0 meV per U below parallel spins. Relaxing this order promised next to no gain, so its structure is the one to which the parallel start relaxed. The list leaves out the state without moments, which lies at +1466.", "The electrons with a U may settle in several states, and this is the lowest that a search found in this cell."]}}